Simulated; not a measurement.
{"material": "YNi4B", "structure_type": "space group P6/mmm", "space_group": "P6/mmm (191)", "method": "Plane-wave PAW DFT, on a perfect, fully ordered crystal. r²SCAN, PBEsol and RPBE each relaxed it at 0 K within its space group, and searched its primitive cell for a lower electronic or magnetic state. Each keeps its own lattice. The main method is r²SCAN, whose lattice and moments any further method takes, with no such search. Spin–orbit coupling is left out unless it's named. The linearised Boltzmann equation was solved with harmonic phonons and their couplings from density-functional perturbation theory. It leaves out thermal expansion, anharmonicity, defects, and scattering by other electrons or by spins. A mean resistivity is that of the mean conductivity. A mean free path is the Fermi surface's ρλ over the resistivity, unless it's weighted by the current.", "lab_check": "This method missed its lab check. At room temperature the main method differed from the measured phonon-limited resistivities of 10 compounds by a factor of 1.6 on average (7 too low). Studies of one compound can differ by 70%. It differed from 16 less certain values, most of which include defects' resistance, by a factor of 1.9 on average (15 too low).", "conventional_cell_by_method": {"r²SCAN": {"a_A": 4.9443, "c_A": 6.8858}, "PBEsol": {"a_A": 4.9119, "c_A": 6.8751}, "RPBE": {"a_A": 5.0333, "c_A": 7.0175}}, "primitive_cell_in_r²SCAN": {"vectors_A": [[4.9443, 0.0, 0.0], [-2.4721, 4.2819, 0.0], [0.0, 0.0, 6.8858]], "fractional_sites": [["Y", 0.0, 0.0, 0.0], ["Y", 0.0, 0.0, 0.5], ["Ni", 0.3333, 0.6667, 0.0], ["Ni", 0.6667, 0.3333, 0.0], ["Ni", 0.5, 0.0, 0.2917], ["Ni", 0.0, 0.5, 0.2917], ["Ni", 0.5, 0.5, 0.2917], ["Ni", 0.0, 0.5, 0.7083], ["Ni", 0.5, 0.0, 0.7083], ["Ni", 0.5, 0.5, 0.7083], ["B", 0.3333, 0.6667, 0.5], ["B", 0.6667, 0.3333, 0.5]]}, "by_method": {"r²SCAN": {"resistivity_uohm_cm": {"295 K": {"along a": 28.5, "along c": 9.84, "mean": 17.4}, "373 K": {"along a": 37.0, "along c": 12.9, "mean": 22.8}, "673 K": {"along a": 70.4, "along c": 24.8, "mean": 43.7}}, "at_295_K": {"mean_free_path_nm": {"along a": 8.65, "along c": 9.42}, "current_weighted_mean_free_path_nm": {"along a": 9.93, "along c": 10.1}}, "on_the_0_K_Fermi_surface": {"electron_phonon_coupling": 0.23, "transport_coupling": {"along a": 0.219, "along c": 0.224}, "log_mean_phonon_meV": 19.3, "squared_plasma_energy_eV2": {"along a": 8.0, "along c": 23.8}}}, "PBEsol": {"resistivity_uohm_cm": {"295 K": {"along a": 28.4, "along c": 9.62, "mean": 17.2}, "373 K": {"along a": 37.2, "along c": 12.6, "mean": 22.5}, "673 K": {"along a": 70.9, "along c": 24.6, "mean": 43.6}}, "at_295_K": {"mean_free_path_nm": {"along a": 8.36, "along c": 9.36}, "current_weighted_mean_free_path_nm": {"along a": 9.55, "along c": 10.1}}, "on_the_0_K_Fermi_surface": {"electron_phonon_coupling": 0.218, "transport_coupling": {"along a": 0.211, "along c": 0.216}, "log_mean_phonon_meV": 19.5, "squared_plasma_energy_eV2": {"along a": 7.96, "along c": 24.0}}}, "RPBE": {"resistivity_uohm_cm": {"295 K": {"along a": 29.5, "along c": 10.0, "mean": 17.9}, "373 K": {"along a": 38.4, "along c": 13.1, "mean": 23.4}, "673 K": {"along a": 73.2, "along c": 25.8, "mean": 45.4}}, "at_295_K": {"mean_free_path_nm": {"along a": 8.83, "along c": 9.73}, "current_weighted_mean_free_path_nm": {"along a": 10.1, "along c": 10.5}}, "on_the_0_K_Fermi_surface": {"electron_phonon_coupling": 0.187, "transport_coupling": {"along a": 0.182, "along c": 0.185}, "log_mean_phonon_meV": 18.5, "squared_plasma_energy_eV2": {"along a": 6.84, "along c": 21.0}}}, "r²SCAN with spin–orbit coupling": {"resistivity_uohm_cm": {"295 K": {"along a": 28.9, "along c": 9.93, "mean": 17.7}, "373 K": {"along a": 37.7, "along c": 13.0, "mean": 23.1}, "673 K": {"along a": 71.7, "along c": 25.2, "mean": 44.4}}, "at_295_K": {"mean_free_path_nm": {"along a": 8.6, "along c": 9.32}, "current_weighted_mean_free_path_nm": {"along a": 9.9, "along c": 10.0}}, "on_the_0_K_Fermi_surface": {"electron_phonon_coupling": 0.23, "transport_coupling": {"along a": 0.219, "along c": 0.224}, "log_mean_phonon_meV": 19.3, "squared_plasma_energy_eV2": {"along a": 7.85, "along c": 23.6}}}}, "mean_resistivity_at_295_K": {"range_across_methods_as_percent_of_their_mean": 3.8, "over_copper's_in_the_same_functional": {"r²SCAN": 10.5, "PBEsol": 10.6, "RPBE": 9.58, "r²SCAN with spin–orbit coupling": 10.7}}, "convergence_in_r²SCAN_at_295_K": {"meshes": {"electrons": [15, 15, 8], "phonons": [3, 3, 2], "scattering": [16, 16, 8]}, "compared_with": "only a scattering mesh of half the divisions", "largest_change_of_the_resistivity_along_an_axis_percent": -1.0}, "run_times": ["r²SCAN relaxation of the crystal, with a search for lower electronic states, in the DFT code (12 atoms): 57 s on 32 vCPUs (AMD EPYC).", "PBEsol relaxation of the crystal, with a search for lower electronic states, in the DFT code (12 atoms): 34 s on 32 vCPUs (AMD EPYC).", "RPBE relaxation of the crystal, with a search for lower electronic states, in the DFT code (12 atoms): 103 s on 32 vCPUs (Intel Xeon).", "r²SCAN phonons and phonon-limited resistivity, in the DFT code (12 atoms): 148 s on one H100.", "PBEsol phonons and phonon-limited resistivity, in the DFT code (12 atoms): 2,500 s on 32 vCPUs (Intel Xeon).", "RPBE phonons and phonon-limited resistivity, in the DFT code, 2 runs (12 atoms): 116 to 177 s each on one H100.", "r²SCAN with spin–orbit coupling phonons and phonon-limited resistivity, in the DFT code, 2 runs (12 atoms): 455 to 610 s each on one H100.", "r²SCAN phonons and phonon-limited resistivity, in the DFT code (12 atoms): 1,773 s on 32 vCPUs (AMD EPYC).", "PBEsol phonons and phonon-limited resistivity, in the DFT code (12 atoms): 75 s on one H100."]}